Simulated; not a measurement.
{"formula": "KGdW2O8", "space_group": "C2/c", "property": "phonon spectrum", "method": {"name": "harmonic phonons by finite displacements in r²SCAN", "program": "The DFT code for the forces and phonopy 4.13 for the interpolation, with our own scripts for the force constants and sums", "known_error": "In our tests of r²SCAN on magnetic insulators, mostly with a U, the highest optical frequency at Γ, without any longitudinal shift, was typically 1% from the measured one and at worst 35% (17 crystals), and the entropy, which lacks the spins' part, up to 22% too low (4)."}, "notes": ["The force constants are from frozen waves at 6 distinct wavevectors, on a superlattice that is at least 14 Å across.", "The LO–TO splitting is from Born charges and ε∞ found by perturbation theory with PBEsol+U, on the crystal as relaxed in PBEsol+U, with a U of 6.2 eV on W, so the longitudinal modes and the highest frequency are less sure than the rest.", "The optical frequencies at Γ are without the shift of the longitudinal modes.", "The sums over the modes are given whether or not the crystal survives to each temperature, and leave out anharmonicity, thermal expansion and the spins' part.", "An instability between the calculated wavevectors could be missed, as could a weak one to a uniform strain.", "The Debye temperature is that of a Debye spectrum with the same mean frequency, and can lie far from the usual one, which rests on the sound waves.", "The dispersion's lines are in the reciprocal axes of the conventional cell, and run from Γ up to the wave that doubles the primitive cell. A point with * is interpolated, which is least sure for the lowest branches, and can make a real mode imaginary. At ζ = 0 the longitudinal modes have their shift for that direction.", "Wavevectors q are in the reciprocal axes of the conventional cell. After ≡ comes the shortest equivalent one.", "The values leave out spin–orbit coupling.", "The remaining notes are on the crystal's structure and ground state.", "In a wide-gap oxide of Ti, V, Nb, Ta, Mo or W, the gap in r²SCAN is typically 0 to 15% below the measured edge of absorption, by our tests.", "r²SCAN can choose the wrong magnetic order, or give one to a crystal that really has none."], "caution": "The crystal's structure or ground state is in some doubt; see the notes after the results.", "values": {"has_imaginary_modes": false, "highest_frequency_cm-1": 947, "optical_frequencies_at_gamma_cm-1": [77, 84, 92, 96, 98, 101, 102, 108, 109, 115, 117, 127, 132, 138, 140, 146, 147, 162, 169, 172, 184, 187, 188, 204, 215, 221, 232, 252, 258, 268, 275, 280, 290, 296, 303, 313, 322, 340, 342, 346, 360, 370, 371, 394, 400, 409, 410, 425, 430, 439, 447, 521, 525, 603, 620, 676, 679, 736, 748, 760, 765, 765, 766, 807, 832, 880, 907, 926, 939], "highest_longitudinal_frequency_at_gamma_cm-1": 942, "frequencies_at_zone_boundary_cm-1": {"q = (1, 0, 0) ≡ (0, 1, 0)": [42, 53, 74, 82, 90, 91, 94, 98, 106, 110, 111, 119, 122, 133, 138, 140, 144, 147, 152, 157, 163, 166, 174, 174, 178, 181, 194, 206, 231, 241, 246, 258, 260, 283, 292, 301, 304, 306, 317, 318, 335, 344, 348, 373, 375, 377, 391, 396, 407, 422, 422, 425, 430, 438, 523, 525, 618, 626, 667, 707, 723, 738, 740, 755, 784, 805, 810, 878, 885, 926, 940, 943], "q = (1/2, 1/2, 0)": [49, 52, 62, 80, 86, 97, 98, 99, 100, 108, 113, 116, 118, 120, 126, 132, 139, 144, 154, 157, 164, 166, 172, 175, 183, 187, 195, 206, 233, 235, 245, 260, 267, 271, 290, 291, 302, 312, 315, 320, 321, 332, 355, 366, 377, 387, 399, 406, 407, 420, 423, 429, 431, 450, 523, 526, 609, 674, 682, 686, 736, 742, 759, 760, 781, 784, 815, 852, 903, 914, 929, 947], "q = (1/2, 1/2, 1/2)": [51, 57, 65, 77, 83, 90, 95, 97, 105, 109, 109, 114, 118, 126, 129, 131, 134, 139, 145, 149, 158, 169, 178, 182, 194, 207, 208, 213, 225, 226, 238, 248, 263, 263, 284, 288, 293, 302, 309, 337, 345, 349, 367, 371, 381, 384, 400, 400, 408, 413, 414, 420, 443, 445, 522, 524, 610, 615, 680, 685, 733, 746, 766, 769, 795, 797, 828, 873, 906, 917, 923, 934], "q = (1, 0, 1/2)": [67, 67, 81, 81, 88, 88, 97, 97, 106, 106, 110, 110, 114, 114, 128, 128, 138, 138, 146, 146, 167, 167, 188, 188, 199, 199, 206, 206, 215, 215, 254, 254, 266, 266, 287, 287, 300, 300, 325, 325, 328, 328, 370, 370, 390, 390, 402, 402, 414, 414, 424, 424, 444, 444, 528, 528, 608, 608, 678, 678, 738, 738, 773, 773, 791, 791, 847, 847, 911, 911, 938, 938], "q = (0, 0, 1/2)": [71, 71, 76, 76, 82, 82, 94, 94, 102, 102, 111, 111, 121, 121, 129, 129, 134, 134, 153, 153, 167, 167, 168, 168, 193, 193, 217, 217, 222, 222, 240, 240, 263, 263, 277, 277, 293, 293, 325, 325, 341, 341, 361, 361, 394, 394, 400, 400, 413, 413, 425, 425, 438, 438, 524, 524, 643, 643, 699, 699, 732, 732, 768, 768, 793, 793, 838, 838, 906, 906, 928, 928]}, "dispersion_cm-1": {"(ζ, 0, 0)": {"ζ = 0": [0, 0, 0, 77, 84, 92, 96, 98, 101, 102, 109, 110, 115, 117, 127, 138, 140, 146, 147, 157, 162, 169, 172, 185, 187, 188, 204, 215, 221, 232, 252, 260, 268, 275, 280, 290, 296, 303, 313, 322, 340, 345, 346, 360, 370, 389, 394, 400, 409, 424, 430, 439, 442, 447, 521, 525, 620, 676, 679, 689, 736, 748, 760, 765, 766, 792, 807, 832, 907, 924, 926, 939], "ζ = 1/2*": [46, 53, 64, 83, 84, 92, 96, 99, 103, 108, 110, 114, 117, 124, 126, 131, 145, 147, 152, 153, 161, 168, 169, 180, 182, 187, 197, 204, 231, 237, 248, 262, 263, 270, 292, 294, 304, 307, 316, 319, 327, 328, 353, 366, 377, 383, 403, 406, 409, 422, 425, 429, 437, 440, 525, 526, 622, 657, 675, 700, 735, 740, 744, 760, 785, 790, 815, 851, 897, 926, 928, 945], "ζ = 1": [42, 53, 74, 82, 90, 91, 94, 98, 106, 110, 111, 119, 122, 133, 138, 140, 144, 147, 152, 157, 163, 166, 174, 174, 178, 181, 194, 206, 231, 241, 246, 258, 260, 283, 292, 301, 304, 306, 317, 318, 335, 344, 348, 373, 375, 377, 391, 396, 407, 422, 422, 425, 430, 438, 523, 525, 618, 626, 667, 707, 723, 738, 740, 755, 784, 805, 810, 878, 885, 926, 940, 943]}, "(0, ζ, 0)": {"ζ = 0": [0, 0, 0, 77, 84, 92, 96, 98, 101, 101, 108, 109, 115, 117, 127, 132, 138, 146, 147, 150, 162, 172, 172, 184, 188, 204, 215, 221, 222, 232, 252, 258, 268, 275, 284, 290, 296, 303, 313, 325, 340, 342, 346, 362, 370, 371, 394, 400, 409, 410, 425, 430, 439, 483, 521, 525, 603, 672, 676, 679, 736, 748, 760, 765, 766, 798, 807, 869, 880, 907, 939, 942], "ζ = 1/2*": [32, 40, 70, 78, 80, 90, 92, 97, 103, 105, 116, 117, 119, 120, 126, 135, 143, 145, 149, 154, 162, 171, 172, 174, 186, 196, 206, 210, 227, 241, 247, 256, 271, 273, 291, 292, 293, 310, 311, 330, 335, 342, 348, 368, 369, 377, 392, 396, 407, 417, 426, 427, 434, 459, 522, 525, 611, 637, 674, 699, 736, 745, 747, 761, 774, 801, 808, 874, 883, 916, 939, 943], "ζ = 1": [42, 53, 74, 82, 90, 91, 94, 98, 106, 110, 111, 119, 122, 133, 138, 140, 144, 147, 152, 157, 163, 166, 174, 174, 178, 181, 194, 206, 231, 241, 246, 258, 260, 283, 292, 301, 304, 306, 317, 318, 335, 344, 348, 373, 375, 377, 391, 396, 407, 422, 422, 425, 430, 438, 523, 525, 618, 626, 667, 707, 723, 738, 740, 755, 784, 805, 810, 878, 885, 926, 940, 943]}, "(0, 0, ζ)": {"ζ = 0": [0, 0, 0, 77, 84, 92, 97, 98, 101, 102, 108, 109, 115, 117, 127, 138, 138, 140, 146, 154, 162, 169, 172, 187, 187, 188, 204, 215, 221, 232, 252, 268, 273, 275, 280, 290, 296, 307, 313, 322, 340, 342, 346, 360, 370, 394, 400, 404, 409, 422, 430, 433, 439, 447, 521, 525, 620, 663, 676, 679, 748, 752, 760, 765, 766, 807, 818, 832, 907, 909, 926, 939], "ζ = 1/4*": [40, 41, 66, 75, 77, 92, 95, 98, 103, 104, 106, 107, 109, 117, 129, 129, 133, 149, 154, 156, 159, 168, 178, 178, 179, 198, 208, 211, 225, 233, 243, 250, 271, 277, 278, 284, 294, 295, 316, 324, 339, 347, 351, 368, 373, 397, 398, 405, 413, 420, 424, 430, 438, 441, 523, 524, 627, 658, 684, 688, 730, 756, 763, 766, 779, 803, 827, 835, 901, 918, 920, 935], "ζ = 1/2": [71, 71, 76, 76, 82, 82, 94, 94, 102, 102, 111, 111, 121, 121, 129, 129, 134, 134, 153, 153, 167, 167, 168, 168, 193, 193, 217, 217, 222, 222, 240, 240, 263, 263, 277, 277, 293, 293, 325, 325, 341, 341, 361, 361, 394, 394, 400, 400, 413, 413, 425, 425, 438, 438, 524, 524, 643, 643, 699, 699, 732, 732, 768, 768, 793, 793, 838, 838, 906, 906, 928, 928]}}, "density_of_states": {"bin_width_cm-1": 50, "percent_of_modes": [1, 10, 15, 10, 7, 8, 7, 6, 10, 0, 3, 0, 2, 3, 3, 5, 2, 2, 5]}, "mean_frequency_cm-1": 362, "mean_frequency_by_element_cm-1": {"K": 117, "Gd": 135, "W": 202, "O": 461}, "debye_temperature_of_the_mean_frequency_K": 695, "widest_gap_cm-1": 72, "branch_groups": [{"branches": 54, "range_cm-1": [0, 483], "kinetic_energy_percent": {"O": 57, "W": 20, "Gd": 11, "K": 11}}, {"branches": 2, "range_cm-1": [521, 529], "kinetic_energy_percent": {"O": 100}}, {"branches": 16, "range_cm-1": [601, 947], "kinetic_energy_percent": {"O": 94}}], "zero_point_energy_meV_per_atom": 67.3, "vibrational_free_energy_meV_per_atom": {"50 K": 67, "100 K": 65, "200 K": 54, "298 K": 35, "600 K": -58, "1000 K": -236}, "vibrational_entropy_J_per_K_mol_atoms": {"50 K": 1.9, "100 K": 6.3, "200 K": 14.8, "298 K": 21.7, "600 K": 36.5, "1000 K": 48.6}, "isochoric_heat_capacity_J_per_K_mol_atoms": {"50 K": 3.9, "100 K": 9.2, "200 K": 15.5, "298 K": 18.9, "600 K": 22.9, "1000 K": 24.1}, "isochoric_specific_heat_at_298_K_J_per_g_K": 0.328, "mean_on_site_force_constant_N_per_m": {"K": 34, "Gd": 209, "W": 826, "O": 257}, "rms_displacement_along_one_axis_at_298_K_Å": {"K": 0.128, "Gd": 0.069, "W": 0.065, "O": 0.091}, "rms_displacement_along_one_axis_at_0_K_Å": {"K": 0.062, "Gd": 0.031, "W": 0.028, "O": 0.057}, "rms_displacement_by_axis_at_298_K_Å": {"K": {"a": 0.135, "b": 0.127, "c": 0.133}, "Gd": {"a": 0.077, "b": 0.064, "c": 0.069}, "W": {"a": 0.069, "b": 0.066, "c": 0.068}, "O": {"a": 0.095, "b": 0.091, "c": 0.093}}}, "measured": ["Measured: heat capacity 251.2 J/(mol K), or 20.93 J/(K·mol of atoms) (300 K).", "Measured: heat capacity 251.2 J/(mol K) (300 K)."], "structure": {"cell": {"a": 10.718, "b": 10.46, "c": 7.593, "beta": 130.83}, "sites": [["K", "4e", 0, 0.2009, 0.25], ["Gd", "4e", 0, 0.7725, 0.25], ["W", "8f", 0.1954, 0.4993, 0.2361], ["O", "8f", 0.0241, 0.3928, 0.9729], ["O", "8f", 0.1274, 0.0796, 0.6875], ["O", "8f", 0.1904, 0.4256, 0.4428], ["O", "8f", 0.2277, 0.1568, 0.1293]], "relaxed_in": "r²SCAN", "starting_structure": "a measured one from the Crystallography Open Database"}, "ground_state": {"method": "r²SCAN", "program": "dft", "energy_above_hull_meV_per_atom": 0, "magnetic_order": "antiferromagnetic", "kind_of_order_is_decided_in_this_method": false}, "notes_on_the_results": {"notes": ["The zone's boundary is listed only where a wave doubles the cell. The softest mode there has 61% of its kinetic energy on W, 20% on Gd and 18% on O, and moves the atoms mostly along a. O moves furthest.", "The forces are those of its calculated antiferromagnetic order at 0 K.", "The remaining notes are on the crystal's structure and ground state.", "The magnetic order is undecided, since the lowest states are too close to rank with confidence.", "The gap depends on the order: in r²SCAN and on the same k-points, another state, with a net moment of 7.0 μB per formula unit, has a gap that is 0.06 eV narrower."]}, "run_times": {"this_property": ["r²SCAN single point, 168 runs (spin-polarised): from 21 s (24 atoms, 4×4×4 k-mesh) to 1.7 min (48 atoms, 32 k-points) on 16 vCPUs (AMD EPYC), summing to 2.7 h.", "PBEsol+U single point (24 atoms, 3×3×3 k-mesh, spin-polarised): 16 s on 4 vCPUs (AMD EPYC).", "PBEsol+U single point (24 atoms, 5×5×5 k-mesh, spin-polarised): 28 s on 16 vCPUs (AMD EPYC).", "PBEsol+U relaxation (24 atoms, 3×3×3 k-mesh, spin-polarised, 8 steps): 25 s on 16 vCPUs (AMD EPYC).", "PBEsol+U single point with band energies, 2 runs (24 atoms, 5×5×5 k-mesh, spin-polarised): 35 s (bands at 77 k-points) and 38 s (bands at 37 k-points) on 16 vCPUs (AMD EPYC).", "PBEsol+U DFPT permittivity and Born charges with their ground state (24 atoms, 3×3×3 k-mesh, further k-points of its own for the field's response, spin-polarised): 53 s on 16 vCPUs (AMD EPYC).", "phonopy, phonon spectrum and thermal properties from given force constants (24 atoms): 22 s on 4 vCPUs (Intel Xeon).", "phonopy, phonon density of states from given force constants (24 atoms): 8 s on 4 vCPUs (Intel Xeon).", "phonopy, phonon dispersion from given force constants (24 atoms): 2 s on 4 vCPUs (Intel Xeon).", "Together these used 45 vCPU-hours."]}}